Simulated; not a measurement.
{"title": "H* → H(g), at a surface As atom on InAs(001)-β2(2×4)", "sort": "desorption of a radical", "process": "epitaxy on InAs from the vapour, or its doping, pretreatment or contamination", "equation": "H* → H(g)", "surface": "InAs(001)-β2(2×4): two As dimers on top and one in a trench. It is clean but for the reacting site. The site is the two atoms of one dimer (As and As), of which the first bears H and the second nothing. The step takes place at the first of those two atoms. That dimer is a top one. In the equation, * marks a group on the surface.", "series": [{"series": "desorption of a radical, as the crystal changes (reaction: H* → H(g); face: (001)-β2(2×4); cover of the other sites: none; other atom's group: nothing; at a surface As atom)", "what_changes": "the crystal", "here": "InAs"}, {"series": "desorption of a radical, as the reaction changes (crystal: InAs; face: (001)-β2(2×4); cover of the other sites: none; other atom's group: nothing; at a surface As atom)", "what_changes": "the reaction", "here": "H* → H(g)"}, {"series": "desorption of a radical, as the face changes (reaction: H* → H(g); crystal: InAs; cover of the other sites: none; other atom's group: nothing)", "what_changes": "the face", "here": "(001)-β2(2×4), at a surface As atom"}, {"series": "desorption of a radical, as the site changes (reaction: H* → H(g); crystal: InAs; face: (001)-β2(2×4); cover of the other sites: none; other atom's group: nothing)", "what_changes": "the site", "here": "at a surface As atom"}], "method": {"slab": "The slab has 7 atomic layers, and was built at the bulk's r²SCAN+rVV10 lattice constants. Its lowest two layers are held, as is the underside's ending of H on three dangling bonds in four. The top's reconstruction and cover were chosen, and weren't tested against others. For this record DFT relaxed all but the 56 held atoms of the slab's 125 (In₄₄As₅₆H₂₅), in a periodic cell of 17.20 by 17.20 Å at 90° (2.96 nm²) that is 25 Å high.", "dft": "Plane-wave PAW DFT in our DFT code, with a cutoff of 510 eV (around which the plane waves fade out), the single k-point (0.25, 0.25), Gaussian smearing of 0.02 eV and a dipole correction. Each gas is one molecule in a box, at the same cutoff. Structures were converged on r²SCAN+rVV10's own forces, to 0.03 eV/Å unless a doubt says otherwise, by our optimiser, in which a learned potential only chooses the next point. Each energy is then a single point with a search for lower electronic states, magnetic ones included. The values in HSE06-D3(BJ), rev-vdW-DF2 and RPBE are such single points on r²SCAN+rVV10's structures, and not those methods' own minima or saddles. RPBE has no dispersion term, so can put a state that dispersion binds, as it does a large adsorbed molecule, far too high.", "search": "Where a state's sites or forms were searched, that was done with the potential PET-MAD (PET-MAD-S 1.6, learned from r²SCAN without spin), with D3(BJ) added. DFT relaxed the lowest few, and its lowest is given, passing over any that were seen to have split or swapped atoms. A lower form may exist.", "warnings": "The optimiser's points go through the program's interface for dynamics, which can warn of a trajectory's energy whenever the search jumps to an unrelated structure. A real change of electronic state at a given structure shows against its single point, and is then listed as a doubt."}, "known_errors": ["Too few measurements were found to check this sort of step. Against the measured barrier to methyl's desorption from GaAs(001), whose face and coverage needn't be ours, r²SCAN+rVV10 was 0.37 eV too low (19% of its size). On the same structures the error was 0.26 eV (13%) in HSE06-D3(BJ), 0.36 eV (18%) in rev-vdW-DF2, 0.74 eV (38%) in RPBE.", "On our structures, mostly of non-metals, VASP's single points repeated 133 of r²SCAN+rVV10's barriers to 0.008 eV on average (1% of their mean size), and 159 reaction energies to 0.012 eV (1%). A finer k-mesh moved such values by under 0.01 eV on average (under 1%), and by 0.17 eV at most.", "Energies are electronic ones, extrapolated to no smearing, with no zero-point, thermal or entropy terms and no spin–orbit coupling. They hold for this slab and coverage, and the slab's size wasn't varied for this case."], "values": [{"quantity": "desorption energy", "definition": "The energy that it takes to break the As–H bond and carry the radical to the gas, with the surface relaxed before and after. No path between the two was calculated.", "eV": {"r²SCAN+rVV10": 1.96, "HSE06-D3(BJ)": 1.9, "rev-vdW-DF2": 2.01, "RPBE": 1.79}, "agreement": "The slab's 3 methods with dispersion agree on the sign, and span 0.11 eV, or 6% of r²SCAN+rVV10's value. RPBE, without dispersion, has the same sign as r²SCAN+rVV10."}], "states": {"about": "All of these are r²SCAN+rVV10's, unless a key names another method. An atom's number is its place in the cell, and a bonded neighbour is any atom within about 1.3 times the sum of the covalent radii, which at a saddle can be a mere contact. Bader's charges are left out where their basins were doubtful, and on a slab with covalent bonds between like atoms, where their signs can mislead. Löwdin's are on another scale, and are too positive by the electrons that their orbitals miss, as their mean shows. Atoms' moments are Hirshfeld's. A slab's gap and edges are those of the whole thin slab at its k-points, surface states and underside included, so they aren't the material's own. Those points omit Γ, so they can overstate even the slab's gap, and serve only to compare states. The dipole is the whole cell's, and is positive where its positive end is on top.", "each": [{"state": "the surface before", "formula": "In₄₄As₅₆H₂₅", "forms_relaxed_by_dft": 2, "bonded_neighbours_Å": {"As4": "H125 1.51, As6 2.47, In13 2.73, In14 2.75", "H125": "As4 1.51"}, "loewdin_charges_e": {"As4": 0.05, "H125": 0.05, "mean of all atoms": 0.03}, "moments_muB": {"cell": 1.0, "In14": 0.45}, "gap_eV": {"r²SCAN+rVV10": 0.62, "HSE06-D3(BJ)": 0.84}, "band_edges_from_the_vacuum_eV": {"r²SCAN+rVV10": {"highest_filled": -4.84, "lowest_empty": -4.22}, "HSE06-D3(BJ)": {"highest_filled": -4.91, "lowest_empty": -4.07}}, "dipole_e_Å": -0.43, "positions_Å": "As4 8.65 7.52 15.81; As6 8.63 9.95 16.23; In13 6.38 6.67 14.56; In14 10.98 6.58 14.69; H125 8.58 7.10 17.26"}, {"state": "the surface after", "formula": "In₄₄As₅₆H₂₄", "forms_relaxed_by_dft": 2, "bonded_neighbours_Å": {"As4": "As6 2.48, In14 2.59, In13 2.71"}, "loewdin_charges_e": {"As4": -0.12, "mean of all atoms": 0.03}, "gap_eV": {"r²SCAN+rVV10": 1.1, "HSE06-D3(BJ)": 1.47}, "band_edges_from_the_vacuum_eV": {"r²SCAN+rVV10": {"highest_filled": -5.26, "lowest_empty": -4.15}, "HSE06-D3(BJ)": {"highest_filled": -5.45, "lowest_empty": -3.98}}, "dipole_e_Å": -0.65, "positions_Å": "As4 8.64 7.35 16.25; As6 8.64 9.83 16.26; In13 6.55 6.69 14.65; In14 10.19 6.61 14.31"}, {"state": "H in the gas", "formula": "H", "bonded_neighbours_Å": {"H1": "none"}, "loewdin_charges_e": {"H1": 0.0, "mean of all atoms": 0.0}, "moments_muB": {"molecule": 1.0, "H1": 1.0}}]}, "run_times": ["relaxations with the learned potential PET-MAD and D3(BJ), 2 runs (124 to 125 atoms): 26 to 47 s each on 8 vCPUs (AMD EPYC, Intel Xeon).", "a run of our DFT code that needed more memory, 2 runs (125 atoms): 706 to 1,788 s each on 16 vCPUs (AMD EPYC).", "r²SCAN+rVV10 relaxation in our DFT code, with the learned potential PET-MAD choosing the steps, 2 runs (125 atoms): 416 to 1,302 s each on 32 vCPUs (AMD EPYC).", "r²SCAN+rVV10 single point in our DFT code, with a search for lower electronic states, 4 runs (124 to 125 atoms): 246 to 1,036 s each on 16 vCPUs (AMD EPYC, Intel Xeon).", "rev-vdW-DF2 single point in our DFT code, with a search for lower electronic states, 2 runs (124 to 125 atoms): 229 to 471 s each on 16 vCPUs (AMD EPYC, AMD EPYC 9755).", "RPBE single point in our DFT code, with a search for lower electronic states, 2 runs (124 to 125 atoms): 192 to 273 s each on 16 vCPUs (AMD EPYC).", "HSE06-D3(BJ) single point in our DFT code, with a search for lower electronic states (125 atoms): 949 s on 32 vCPUs (AMD EPYC).", "r²SCAN+rVV10 relaxation in our DFT code, with the learned potential PET-MAD choosing the steps, 2 runs (124 atoms): 174 to 258 s each on 16 vCPUs (AMD EPYC).", "HSE06-D3(BJ) single point in our DFT code, with a search for lower electronic states (124 atoms): 43 s on one H200.", "r²SCAN+rVV10 relaxation of a molecule in our DFT code, with the learned potential PET-MAD choosing the steps (1 atoms): 35 s on 8 vCPUs (AMD EPYC).", "r²SCAN+rVV10 single point of a molecule in our DFT code, with a search for lower electronic states (1 atoms): 34 s on 8 vCPUs (AMD EPYC).", "rev-vdW-DF2 single point of a molecule in our DFT code, with a search for lower electronic states (1 atoms): 10 s on 8 vCPUs (AMD EPYC).", "RPBE single point of a molecule in our DFT code, with a search for lower electronic states (1 atoms): 7 s on 8 vCPUs (AMD EPYC).", "HSE06-D3(BJ) single point of a molecule in our DFT code, with a search for lower electronic states (1 atoms): 8 s on 8 vCPUs (AMD EPYC).", "ωB97M-V single point of a molecule in our DFT code, with a search for lower electronic states (1 atoms): 18 s on 8 vCPUs (AMD EPYC)."]}